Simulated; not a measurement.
{"material": "amorphous Hf₇₆Y₁₈La₆ oxynitride with 24% N", "nominal_atomic_percent": {"Hf": 28.37, "La": 2.24, "N": 15.04, "O": 47.63, "Y": 6.72}, "how_its_cells_were_made": "The learned potential PET-MAD-S 1.6 cooled 6 melts of about 100 atoms (starting temperature 4300 to 4500 K) at 95 to 300 K/ps, with its pressure corrected to DFT's, to 45% of their starting temperature, and then to 300 K in a few ps. VASP, in r²SCAN+rVV10 without spin, then relaxed each glass's atoms and volume at 0 K. Springs kept the hot anions from pairing. So fast a quench leaves more disorder than a real glass has, and the composition may really crystallise or unmix.", "cell": "Number 2 of 6. One cell's values scatter about the glass's.", "atoms_in_the_cell": {"Hf": 29, "La": 2, "N": 15, "O": 49, "Y": 7}, "structure": {"method": "A learned potential's quench, last relaxed in r²SCAN+rVV10 by our DFT code.", "cubic_cell_side_angstrom": 11.147, "positions_angstrom": {"Hf": [[3.99, 3.85, 6.02], [1.22, 6.05, 7.3], [9.24, 3.74, 6.49], [7.77, 0.41, 2.42], [10.45, 4.61, 9.31], [0.94, 9.63, 7.35], [6.55, 6.2, 2.1], [6.34, 3.99, 8.59], [8.34, 3.23, 3.65], [3.04, 1.75, 3.56], [4.84, 4.03, 3.05], [4.06, 1.79, 8.47], [9.44, 7.28, 6.77], [2.29, 3.85, 10.53], [3.12, 9.89, 4.74], [8.56, 10.03, 8.02], [9.23, 7.97, 2.6], [10.99, 1.86, 1.53], [10.33, 5.11, 1.19], [2.25, 0.42, 10.74], [2.36, 8.18, 10.15], [6.96, 9.24, 4.69], [10.01, 10.34, 11.12], [7.22, 5.77, 5.19], [0.86, 2.36, 7.62], [0.48, 7.93, 4.42], [9.02, 1.92, 10.12], [4.91, 5.88, 10.56], [1.62, 9.55, 1.93]], "La": [[5.46, 9.72, 11.05], [5.17, 8.95, 7.56]], "N": [[1.23, 4.44, 8.87], [2.91, 4.03, 4.08], [7.19, 2.66, 9.81], [9.09, 4.86, 4.85], [11.08, 2.84, 5.87], [9.24, 0.82, 0.81], [9.31, 8.24, 8.51], [6.81, 4.68, 3.45], [5.34, 2.84, 7.26], [2.39, 8.2, 3.47], [0.62, 11.02, 0.81], [4.35, 3.84, 9.82], [10.29, 3.31, 11.08], [9.52, 0.06, 9.36], [10.26, 5.52, 7.45]], "O": [[8.93, 8.77, 0.64], [2.93, 6.02, 10.93], [7.09, 7.43, 3.6], [1.04, 9.94, 5.06], [7.09, 10.28, 6.47], [0.24, 7.86, 6.49], [1.75, 2.18, 0.6], [2.82, 10.92, 2.89], [1.0, 1.87, 3.38], [5.26, 5.43, 5.49], [11.08, 6.41, 2.7], [8.27, 9.66, 3.15], [9.94, 2.81, 8.39], [5.59, 4.69, 0.99], [4.13, 2.45, 2.0], [3.62, 0.62, 5.15], [1.18, 4.67, 1.07], [1.66, 10.03, 9.32], [7.4, 7.62, 6.21], [2.74, 2.63, 7.01], [8.53, 6.24, 1.59], [7.51, 4.75, 7.08], [9.4, 1.26, 3.44], [9.58, 7.77, 4.63], [2.09, 1.87, 9.31], [6.88, 9.28, 9.23], [4.99, 2.67, 4.55], [10.94, 9.08, 2.75], [7.07, 2.33, 2.31], [4.27, 0.85, 10.4], [6.48, 0.2, 0.91], [9.95, 6.06, 10.57], [6.51, 5.91, 9.35], [3.12, 5.56, 6.83], [1.41, 7.52, 8.59], [0.89, 0.48, 7.12], [8.02, 2.34, 5.51], [9.96, 10.17, 6.56], [4.77, 0.11, 7.7], [4.27, 7.9, 9.6], [10.1, 3.61, 2.58], [1.26, 6.13, 5.12], [3.09, 9.74, 0.36], [4.39, 6.11, 2.79], [6.06, 7.36, 0.47], [4.93, 8.78, 5.01], [1.3, 7.93, 0.69], [6.39, 11.07, 3.98], [2.83, 9.07, 6.66]], "Y": [[10.77, 0.62, 5.09], [8.11, 7.38, 10.21], [5.99, 1.12, 5.84], [3.58, 6.69, 4.85], [2.23, 6.34, 1.91], [5.71, 2.29, 0.4], [0.55, 4.16, 4.18]]}}, "density": {"method": "The volume that VASP's r²SCAN+rVV10 gave after the learned potential's quench.", "known_error": "It was 4% from the measured density (root mean square) in 45 oxide glasses and dense films.", "g_per_cm3": 8.48}, "thermal_conductivity": {"method": "Calculated by the harmonic theory of Allen and Feldman, in r²SCAN+rVV10 without spin, by our plane-wave PAW DFT code. That relaxed the cell's atoms again at its volume, to 0.003 eV/Å, and found its force constants by perturbation theory, at 500 eV and Γ. They were interpolated to 4×4×4 wavevectors, with the long-ranged forces of the Born charges. A mode's diffusivity sums its couplings to the others by the heat flux, and we gave that sum's delta function a Gaussian's standard deviation of 1 meV, which is four spacings of the lower half of the modes. The modes have Bose–Einstein statistics, and the structure is frozen at every temperature. Anharmonicity, the long free paths of sound waves, any electrons' heat and a film's interfaces are left out.", "known_error": "It usually reads low, and it failed its check on films. For about 55 bulk oxide glasses at room temperature, it gave a median 0.8 of the measured value, and 0.65 to 1.1 for eight in ten. About a quarter of those were measured as diffusivities, which we multiplied by our own heat capacities. For 19 oxide and nitride films the median was 0.8 too, but that range was 0.5 to 1.6, and it predicted the changes between one laboratory's films no better than assuming none. In–Zn and In–Ga–Zn oxides read 0.45 to 0.75, and no oxide of Hf or Zr could be checked. Other temperatures are nearly unchecked, and the cold values can be much lower still, as Si₃N₄'s was at 100 K.", "at_300_k_w_per_m_k": 0.777, "along_x_y_and_z_at_300_k_w_per_m_k": [0.742, 0.772, 0.816], "by_temperature_w_per_m_k": {"100 K": 0.404, "150 K": 0.544, "200 K": 0.648, "250 K": 0.723, "300 K": 0.777, "400 K": 0.844, "500 K": 0.881, "600 K": 0.903}}, "dielectric_response": {"method": "Perturbation theory in r²SCAN+rVV10 by our DFT code, on a shifted 2×2×2 mesh, with the ions' part from the harmonic modes at Γ. One soft mode can dominate that part in a cell.", "known_error": "These weren't themselves checked against measurements. In 356 oxide cells both constants were a median 2% above those of a method in VASP, whose static constant erred by about 25% against measured oxides. That one was 1.6 to 1.8 times too high for five of nine films with much La or Zr, and only 0.4 to 0.6 of the four highest measured constants, those of Nb₂O₅, SrTa₂O₆, LaLuO₃ and a bismuth borate.", "electronic_dielectric_constant": 4.84, "static_dielectric_constant": 20.9, "mean_born_charges_e": {"Hf": 4.72, "La": 4.4, "N": -3.12, "O": -2.58, "Y": 3.93}}, "notes_on_the_results": {"remarks": ["2 of the 6 melts showed Bragg peaks at first, and ended amorphous only when cooled again, faster."]}, "run_times": ["r²SCAN+rVV10 relaxation, perturbation theory with a field and Allen–Feldman sums in our DFT code (102 atoms): 1,087 s on 16 vCPUs (AMD EPYC)."]}